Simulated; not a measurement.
{"film": "amorphous In₂O₃", "defect": "one F in place of an O", "series": "F atoms in place of O in amorphous In₂O₃, from site to site", "method": "Plane-wave PAW DFT in our DFT code, at the one k-point (¼, ¼, ¼) and at the film's own fixed lattice. r²SCAN found the structures, with the middle of a smooth cutoff at 330 eV in the searches and then at 540 eV. HSE06, DD-PBE0 and HISS are single points at those structures, at 510 eV. DD-PBE0 has 1/ε∞ = 0.243 of exact exchange, by the film's calculated ε∞, and HISS is a double range-separated hybrid. An even number of electrons was relaxed without spin, and then tested for a lower magnetic state in r²SCAN, but not in the hybrids. \"HSE06, relaxed\" is no single point, but has each structure converged again in HSE06. At each charge DFT relaxed starting structures about the site. Where a first round of those gave a form of the wanted sort, with an even number of electrons, a learned potential proposed more. The lowest form of that sort was taken, which needn't be the lowest in the cell. Where hops were searched, it then settled, step by step, into any lower minimum that it reaches with its charge kept, either over less than 0.2 eV or, if that minimum is no hop away, by a way no higher than its lowest hop. The film wasn't annealed about it. At +1 it's the ion F⁻ at the chosen O's site, or within 2.5 Å of it. At −1, r²SCAN searched for a form that traps two further electrons on metals, of which one lies within 4.2 Å of that site or of the ion. Where there is none, or the level (+1/−1) lies over the conduction edge, it's a shallow donor as far as this search shows, and any such trap is at most metastable. Its starts had the ion at or beside its site, so that form and level are for an ion that has had no time to diffuse away. Parting into a neutral vacancy and a distant ion is often lower, and is estimated apart, where both were calculated. That adds the vacancy's formation energy to that of the added ion that is its cell's lowest in r²SCAN, with no interaction or barrier. Charge 0 wasn't searched, since all three traps of one electron that we tested gave it to the band in a larger cell. A formation energy has the Fermi level at the same method's conduction edge, counts F from ½F₂ and O from ½O₂ at rest, and has Kumagai and Oba's correction for a charge's images. A level (q/q′) is the Fermi level at which those charges' lowest forms tie. Unless they say otherwise, levels are counted from the same method's conduction edge in the perfect cell, with its atoms at rest, so a positive one is in the band. The valence edge is that cell's highest filled level, and a level under it means that the holes would rather be in the band. Two charges' forms may lie at different places, and what is calculated from both then includes the energy of that move. The edges are from a 2×2×2 mesh through Γ. Electrons that spread over more than a quarter of the atoms are the band's, and give no value. Atoms' charges and spins, lengths and harmonic wavenumbers are r²SCAN's, the last with all but the defect's own atoms held. A free energy adds the ideal gases, those atoms' modes and an O₂'s spin states, less the chosen O's three modes for each O of the film that those atoms include or replace, and no other change in the film's vibrations or edges. To see whether the glass itself had relaxed, each of r²SCAN's forms was undone and relaxed, which can miss a gain. A form one hop away wasn't, and may include one. It's the end of a hop that was recorded, and others may end lower. In, Ga and Zn count as bonded to O, F or N within 2.65, 2.35 and 2.5 Å, and to Cl within 0.35 more. Two anions are bonded within 2.1 Å, or 2.3 with Cl. A metal's count of O leaves out an added O₂. Its bond to O is broken or made if it passes that length by 0.15 Å on both sides. Coordinates are in Å from the middle of the defect's anions, or from the O that has most of a lone hole, as are a form's distances to the chosen site and to other forms. The film's change leaves out any atom that is added or taken out, with its bonds.", "film's_making": "The film is modelled by 7 cubic, periodic and stoichiometric cells of 180 atoms, with no surface and no hydrogen of their own. A learned potential cooled each from a melt, at 30 K/ps from 1,900 to 700 K, at no pressure. Most compositions were cooled more slowly, but those like this one then tend to crystallise. 5 more of this film's cells were dropped for beginning to crystallise. r²SCAN relaxed the cells to zero pressure, though a cube keeps a shear stress of about 1 GPa, and aged them: it put a vacancy (neutral, and +2) or a proton at each O, or a hydride beside each metal atom, relaxed, undid that and relaxed again, and kept any form that was over 0.04 eV lower with no O–O or metal–metal bond. A wider search can still find lower ones. A sputtered or ALD film isn't made so, and its structure may differ.", "known_errors": "At 30 sites of ten such defects in three compositions, r²SCAN's search was repeated with up to twice the starts and other random shakes. Of their 55 forms, 51 kept their energy within 0.05 eV. The other four differed by 0.3 to 0.5 eV (20 to 35% of r²SCAN's mean gap), two each way, so a search can miss a lower form. The two that fell were among the five traps beside F or Cl, so the level (+1/−1) may well be too high, there by 0.15 eV. In cells four times as large, relaxed again in r²SCAN at the lower cutoff and with no new search, 55 formation energies moved by 0.13 eV, and 39 levels by 0.12 (root mean squares; both about 9% of that gap). Those of charged added O, of two holes and of two trapped electrons moved by up to 0.5. At the same structures, 16 r²SCAN levels differed in VASP by 0.04 eV, and 47 formation energies by 0.08 (root mean squares; 3 and 6% of that gap). From each method's conduction edge, 27 two-electron levels of added O, and of N, F or Cl in an O's place, lay on average 0.60 eV higher in r²SCAN than in the RPA with G₀W₀'s edge, and 0.42 higher in HSE06 (20 and 14% of G₀W₀'s gap). DD-PBE0's and HISS's differed from the RPA's by 2 and 4% of it (root mean squares).", "lab_check": "No energy or level of this defect in an amorphous film was compared with a measurement, so those and their trends with composition are unchecked. In crystals, the enthalpies of making ZnF₂ and GaF₃ from their metals' oxides and F₂, with O₂ given off, were compared with measured ones, at 298 K and with r²SCAN's harmonic modes. HSE06's were 2.5% off (0.05 eV for each F; a root mean square), within our bar of 0.2 eV, r²SCAN's and DD-PBE0's 3%, and HISS's 6%. In crystalline In₂O₃ and ZnO, r²SCAN's search found no form that traps further electrons. That agrees with measured films of In₂O₃ and (Mg,Zn)O, in which F is a shallow donor, though most of their F gives no carrier. HSE06's gap of amorphous InGaZnO₄ is 21% under measured ones, and DD-PBE0's and HISS's are 8 to 9% over.", "cell": {"atoms": "In72 O108", "side_Å": 13.45, "film's_density_g/cm³": 6.77}, "site": "cell 6, site 162 (In4), an O that was chosen at random, apart from its cell's others", "that_O_in_the_perfect_film": {"its_metals_(and_how_many_O_each_has)": "In at 2.06 Å (5 O), In at 2.13 Å (6 O), In at 2.21 Å (5 O), In at 2.44 Å (6 O)", "Bader_charge_e": -1.27, "electron's_potential_energy_over_the_mean_at_O_eV": -0.27, "atoms_within_3.5_Å_of_it_xyz": "O 0.00 0.00 0.00; In 1.27 -0.73 -1.44; In -1.63 0.36 -1.33; In -1.08 -1.31 1.40; In 1.55 1.29 1.38; O 2.75 0.40 -0.26; O -2.45 -1.56 -0.34; O 0.86 -0.13 2.80; O -0.64 -0.85 -2.83; O 0.56 -2.56 1.57; O -2.33 2.05 -0.12; O -0.72 2.01 -2.40; O -2.10 0.20 2.43; O 0.00 2.31 2.27"}, "cell's_gap_eV": {"r²SCAN": 0.92, "HSE06": 1.88, "DD-PBE0": 2.5, "HISS": 2.83, "HSE06, relaxed": 1.95}, "calculated_static_permittivity_in_the_correction": 15.9, "charges": [{"charge": "+1", "starting_structures": "26", "it_is": "a fluoride ion", "its_anions": [{"atom": "F", "its_metals_(and_how_many_O_each_has)": "In at 2.13 Å (4 O), In at 2.23 Å (5 O), In at 2.33 Å (4 O)", "Bader_charge_e": -0.79}], "from_the_chosen_site_Å": 0.08, "film's_change": {"furthest_move": "O by 0.44 Å", "bonds_broken": "1 In–O", "bonds_made": "1 In–O"}, "atoms_within_3.5_Å_xyz": "F 0.00 0.00 0.00; In 1.38 -0.68 -1.47; In -1.67 0.31 -1.44; In -1.17 -1.40 1.43; O 2.71 0.46 -0.20; In 1.72 1.58 1.54; O -2.39 -1.53 -0.34; O 0.62 -2.38 1.56; O -0.53 -0.87 -2.75; O -2.45 1.85 -0.28; O 1.15 0.11 2.92; O -0.62 1.97 -2.37; O -2.00 0.18 2.45; O -0.09 2.35 2.17", "its_own_atoms'_wavenumbers_cm⁻¹": [359, 313, 219], "formation_energy_eV": {"r²SCAN": -1.43, "HSE06": -1.27, "DD-PBE0": -0.99, "HISS": -0.9, "HSE06, relaxed": -1.24}, "of_which_the_images'_correction_in_r²SCAN_eV": 0.09, "to_add_for_a_free_energy_eV": {"against": "1 bar of F₂ and 0.2 bar of O₂", "100 °C": -0.06, "250 °C": -0.08, "400 °C": -0.11}}, {"charge": "−1", "starting_structures": "38, of which 28 shared their charge with a band, or had no bond to hold it", "it_is": "a fluoride ion, with two electrons trapped near it", "its_anions": [{"atom": "F", "its_metals_(and_how_many_O_each_has)": "In at 2.20 Å (4 O), In at 2.23 Å (4 O), In at 2.44 Å (4 O)", "Bader_charge_e": -0.81}], "trapped_electrons": {"of_the_highest_filled_level": "In with 4 O has 21% (and gains 0.80 e), In with 4 O has 11% (and gains 0.25 e)", "closest_of_those_metals": "In–In at 2.83 Å, against 3.10 in the perfect film"}, "from_the_chosen_site_Å": 2.16, "film's_change": {"furthest_move": "In by 1.85 Å", "move_over_0.5_Å": "3 In and 4 O", "bonds_broken": "6 In–O", "bonds_made": "4 In–O"}, "atoms_within_3.5_Å_xyz": "F 0.00 0.00 0.00; In -0.59 0.11 2.11; In 1.82 1.16 -0.58; In -1.52 -1.89 -0.14; O -2.32 -0.45 1.02; O 0.39 -2.63 0.35; O 0.61 0.80 -2.54; O 1.32 -0.63 2.43; O 2.68 -0.76 -1.06; In 0.20 2.91 0.95; O -1.77 -1.62 -2.16; In 1.74 -2.67 -1.37; O -2.44 1.45 -2.00", "its_own_atoms'_wavenumbers_cm⁻¹": [364, 246, 184], "trapped_electrons'_Kohn–Sham_level_from_the_conduction_edge_eV": {"r²SCAN": -0.43, "HSE06": -1.01, "DD-PBE0": -1.62, "HISS": -1.6, "HSE06, relaxed": -1.13}, "formation_energy_eV": {"r²SCAN": 1.71, "HSE06": 1.43, "DD-PBE0": 1.16, "HISS": 1.17, "HSE06, relaxed": 1.4}, "of_which_the_images'_correction_in_r²SCAN_eV": 0.05, "to_add_for_a_free_energy_eV": {"against": "1 bar of F₂ and 0.2 bar of O₂"}}], "between_the_charges'_forms_in_r²SCAN_Å": {"+1 and −1": 2.1}, "levels_from_the_conduction_edge_eV": {"(+1/−1)": {"r²SCAN": 1.57, "HSE06": 1.35, "DD-PBE0": 1.08, "HISS": 1.04, "HSE06, relaxed": 1.32}}, "stablest_of_these_charges_at_the_conduction_edge,_before_any_hop": {"r²SCAN": "+1", "HSE06": "+1", "DD-PBE0": "+1", "HISS": "+1", "HSE06, relaxed": "+1"}, "those_methods_agree_on_it": true, "formation_energy_of_this_site's_bare_vacancy,_before_any_settling_elsewhere,_by_charge_eV": {"0": {"r²SCAN": 3.31, "HSE06": 3.09, "DD-PBE0": 3.1, "HISS": 3.59}}, "energy_of_filling_it_from_½F₂,_with_electrons_at_the_conduction_edge_eV": {"from charge 0 to +1": {"r²SCAN": -4.74, "HSE06": -4.36, "DD-PBE0": -4.1, "HISS": -4.49}}, "if_it_parts_into_that_vacancy_and_a_distant_ion": {"added_ions_compared_in_this_cell": 2, "formation_energy_of_the_lowest_at_−1_eV": {"r²SCAN": -3.31, "HSE06": -3.3, "DD-PBE0": -3.58, "HISS": -4.16, "HSE06, relaxed": -3.32}, "its_sum_with_the_neutral_vacancy's_eV": {"r²SCAN": -0.01, "HSE06": -0.21, "DD-PBE0": -0.48, "HISS": -0.58}, "that_sum_over_the_searched_form_at_−1_eV": {"r²SCAN": -1.72, "HSE06": -1.65, "DD-PBE0": -1.64, "HISS": -1.75}, "level_(+1/−1)_with_that_sum,_from_the_conduction_edge_eV": {"r²SCAN": 0.71, "HSE06": 0.53, "DD-PBE0": 0.26, "HISS": 0.16}, "note": "The bare vacancy is shallow in r²SCAN, so the band may take its electrons."}, "notes": ["At charge −1, in r²SCAN, the highest filled level lies within 0.55 eV of the conduction edge, so in a larger cell the band may take its electrons.", "At charge −1 the ion lies 2.2 Å from its site, so that form may be better seen as an added ion near a neutral vacancy.", "At charge −1, the film doesn't go back once the defect is undone, but in r²SCAN stays 0.52 eV over where it began.", "In r²SCAN, HSE06, DD-PBE0, HISS and relaxed HSE06 it's a shallow donor here, unless the ion can leave its site behind, and this form at −1 is at most metastable."], "note_on_the_runs": "A run of rough relaxations has up to four, with the time of all and the steps of the longest.", "run_times": ["rough r²SCAN relaxations of a search, in our DFT code, 28 runs (180 atoms): 187 to 3,635 s each on 4 vCPUs (AMD EPYC, Intel Xeon).", "relaxations with a learned potential, and not DFT (180 atoms): 9 s on one shared H100.", "r²SCAN relaxation and single point, in our DFT code, 4 runs (180 atoms): 205 to 455 s each on 8 vCPUs (AMD EPYC, Intel Xeon).", "single points in HSE06, DD-PBE0, HISS, with the search for lower states, in our DFT code, 2 runs (180 atoms): 729 to 814 s each on 16 vCPUs (AMD EPYC 9R45).", "HSE06 relaxation and single point, in our DFT code, 2 runs (180 atoms): 446 to 548 s each on 16 vCPUs (AMD EPYC 9R45).", "r²SCAN force constants by finite differences, in our DFT code, 3 runs (180 atoms): 352 to 477 s each on 8 vCPUs (AMD EPYC, Intel Xeon).", "the molecule F₂ in each method, with its modes, in our DFT code (2 atoms): 136 s on 8 vCPUs (AMD EPYC).", "the molecule O₂ in each method, in our DFT code (2 atoms): 53 s on one H200.", "rough r²SCAN relaxations of a search, in our DFT code (180 atoms): 38 s on 8 vCPUs (AMD EPYC).", "r²SCAN relaxation and single point, in our DFT code (180 atoms): 14 s on one H200.", "single points in HSE06, DD-PBE0, HISS, with the search for lower states, in our DFT code (180 atoms): 45 s on one H200.", "HSE06 relaxation and single point, in our DFT code (180 atoms): 21 s on one H200.", "single points in r²SCAN, HSE06, DD-PBE0, HISS, with the search for lower states, in our DFT code (180 atoms): 143 s on one H200.", "single points in HSE06, with the search for lower states, in our DFT code (180 atoms): 47 s on one H200."]}